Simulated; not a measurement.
{"series": "Exchange of NMe2 in Si(NMe2)Z3 with H2O, in the gas", "what_changes": "the ligand Z, which stays", "about": "These values are gathered from the members' own records, and the series may have further members that aren't given here. A pair of members is compared in the methods that have both. The methods disagree on it if two put it in opposite orders, each by more than any stated margin, and it's otherwise too close to tell if one is within that margin. Signs are counted likewise. A percentage is null where the mean size is within the margin. Agreement between methods doesn't show that they're right.", "quantities": [{"quantity": "the reaction's enthalpy at 298 K, in kJ/mol", "methods_and_checks": ["Single points, in Gaussian bases, on PBE0-D3(BJ) structures, with shared vibrational and spin–orbit terms. CCSD(T) is in a triple-zeta basis, with MP2's correction to quadruple zeta. A member may never have been made. The check that follows covers only the members that are marked as within it. On 30 measured exchange enthalpies (nearly all the mean, per ligand, of replacing all of a centre's halides, methyls or hydrides with HF or water), ωB97M-V is off by a mean of 5 kJ/mol (11%), and passes the marks that were set beforehand."], "members": [{"member": "SiH3(NMe2) (Z = H)", "ωB97M-V": -34.4, "PBE0-D3(BJ)": -31.1, "r²SCAN-D4": -36.7, "ωB97M(2)": -34.2, "CCSD(T)": -34.5}, {"member": "SiMe3(NMe2) (Z = Me)", "ωB97M-V": -44.6, "PBE0-D3(BJ)": -42.0, "r²SCAN-D4": -48.5, "ωB97M(2)": -44.4, "CCSD(T)": -43.4}, {"member": "Si(NMe2)4 (Z = NMe2, dimethylamido)", "ωB97M-V": -39.9, "PBE0-D3(BJ)": -38.4, "r²SCAN-D4": -44.9, "ωB97M(2)": -40.3, "CCSD(T)": -40.0}], "agreement": {"margin": 4.0, "all methods": {"on_each_member's_sign": {"agree": 3, "disagree": 0}, "on_each_pair's_order": {"agree": 2, "disagree": 0, "too_close_to_tell": 1}}, "PBE0-D3(BJ) against ωB97M-V": {"on_each_member's_sign": {"agree": 3, "disagree": 0}, "on_each_pair's_order": {"agree": 2, "disagree": 0, "too_close_to_tell": 1}, "mean_difference": 2.47, "mean_absolute_difference_as_percent_of_the_mean_size": 6.2, "mean_absolute_difference_in_changes_between_members_as_percent_of_their_mean_size": 17.6}, "r²SCAN-D4 against ωB97M-V": {"on_each_member's_sign": {"agree": 3, "disagree": 0}, "on_each_pair's_order": {"agree": 2, "disagree": 0, "too_close_to_tell": 1}, "mean_difference": -3.73, "mean_absolute_difference_as_percent_of_the_mean_size": 9.4, "mean_absolute_difference_in_changes_between_members_as_percent_of_their_mean_size": 26.5}, "ωB97M(2) against ωB97M-V": {"on_each_member's_sign": {"agree": 3, "disagree": 0}, "on_each_pair's_order": {"agree": 3, "disagree": 0}, "mean_difference": 0.0, "mean_absolute_difference_as_percent_of_the_mean_size": 0.7, "mean_absolute_difference_in_changes_between_members_as_percent_of_their_mean_size": 5.9}, "CCSD(T) against ωB97M-V": {"on_each_member's_sign": {"agree": 3, "disagree": 0}, "on_each_pair's_order": {"agree": 2, "disagree": 0, "too_close_to_tell": 1}, "mean_difference": 0.333, "mean_absolute_difference_as_percent_of_the_mean_size": 1.2, "mean_absolute_difference_in_changes_between_members_as_percent_of_their_mean_size": 12.7}}}, {"quantity": "the saddle point's enthalpy over the separate reactants at 298 K, in kJ/mol", "methods_and_checks": ["Single points, in Gaussian bases, on PBE0-D3(BJ) structures, with shared vibrational and spin–orbit terms. CCSD(T) is in a triple-zeta basis, with MP2's correction to quadruple zeta. A member may never have been made. The check that follows covers only the members that are marked as within it. A check on 9 measured activation energies (of β-hydride elimination from alkyls of B, Al and Ga, and of the decay of SiH4, Si2H6 and GeH4) missed its marks, as only 5 gave a saddle in PBE0. With ωB97M-V added for such saddles, 9 of the same cases give one, and ωB97M-V is off by a mean of 10 kJ/mol (6.3%), and most on Si2H6, whose saddle lies under its products. Its changes between like molecules are 83% off, and too few are clear for a verdict. Any complex of the two reactants isn't calculated here. Where a Lewis acid meets a base such as NH3 or H2O, the barrier from their complex can be higher by 100 kJ/mol or more."], "members": [{"member": "SiH3(NMe2) (Z = H)", "ωB97M-V": 62.1, "PBE0-D3(BJ)": 54.5, "r²SCAN-D4": 49.4, "ωB97M(2)": 64.5, "CCSD(T)": 66.5}, {"member": "SiMe3(NMe2) (Z = Me)", "ωB97M-V": 79.3, "PBE0-D3(BJ)": 76.0, "r²SCAN-D4": 70.0, "ωB97M(2)": 81.1, "CCSD(T)": 82.7}, {"member": "Si(NMe2)4 (Z = NMe2, dimethylamido)", "ωB97M-V": 100.0, "PBE0-D3(BJ)": 96.3, "r²SCAN-D4": 88.4, "ωB97M(2)": 101.0, "CCSD(T)": 102.3}], "agreement": {"margin": 4.0, "all methods": {"on_each_member's_sign": {"agree": 3, "disagree": 0}, "on_each_pair's_order": {"agree": 3, "disagree": 0}}, "PBE0-D3(BJ) against ωB97M-V": {"on_each_member's_sign": {"agree": 3, "disagree": 0}, "on_each_pair's_order": {"agree": 3, "disagree": 0}, "mean_difference": -4.87, "mean_absolute_difference_as_percent_of_the_mean_size": 6.0, "mean_absolute_difference_in_changes_between_members_as_percent_of_their_mean_size": 11.3}, "r²SCAN-D4 against ωB97M-V": {"on_each_member's_sign": {"agree": 3, "disagree": 0}, "on_each_pair's_order": {"agree": 3, "disagree": 0}, "mean_difference": -11.2, "mean_absolute_difference_as_percent_of_the_mean_size": 13.9, "mean_absolute_difference_in_changes_between_members_as_percent_of_their_mean_size": 9.0}, "ωB97M(2) against ωB97M-V": {"on_each_member's_sign": {"agree": 3, "disagree": 0}, "on_each_pair's_order": {"agree": 3, "disagree": 0}, "mean_difference": 1.73, "mean_absolute_difference_as_percent_of_the_mean_size": 2.2, "mean_absolute_difference_in_changes_between_members_as_percent_of_their_mean_size": 3.7}, "CCSD(T) against ωB97M-V": {"on_each_member's_sign": {"agree": 3, "disagree": 0}, "on_each_pair's_order": {"agree": 3, "disagree": 0}, "mean_difference": 3.37, "mean_absolute_difference_as_percent_of_the_mean_size": 4.2, "mean_absolute_difference_in_changes_between_members_as_percent_of_their_mean_size": 5.5}}}]}